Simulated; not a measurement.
{"formula": "Cs2RuF8", "space_group": "C2/m", "property": "effective masses", "method": {"name": "r²SCAN without spin–orbit coupling or phonons, as the bare bands' conductivity masses, averaged over each edge's carriers at 300 K", "program": "The DFT code and BoltzTraP2 26.3.1"}, "notes": ["A carrier's mass is the harmonic mean over directions.", "The distance to the next band is the least at one k-point, among the states within 0.1 eV of the edge.", "A density-of-states mass is that of one band with both spins which would hold as many carriers.", "The moments are held in their order, which a real crystal may have lost at 300 K. Another order, even of nearly the same energy, can halve or double a heavy mass.", "Values are capped at 50 mₑ. A heavier mass is only rough, and the interpolation's noise can make it far too light.", "Coordinates of k are in the reciprocal axes of the conventional cell.", "The remaining notes are on the crystal's structure and ground state.", "r²SCAN can choose the wrong magnetic order, or give one to a crystal that really has none."], "caution": "Some of these results are doubtful; see the notes after them.", "structure": {"cell": {"a": 11.414, "b": 8.247, "c": 5.323, "beta": 104.91}, "sites": [["Cs", "4i", 0.3263, 0, 0.7756], ["Ru", "2a", 0, 0, 0], ["F", "4i", 0.0894, 0, 0.3465], ["F", "4i", 0.435, 0, 0.3374], ["F", "8j", 0.1036, 0.1604, 0.9319]], "relaxed_in": "r²SCAN", "starting_structure": "a calculated one from the Alexandria database"}, "values": {"electron_mass_mₑ": "over 50", "electron_masses_by_direction_mₑ": {"along c": 48, "along b": "over 50", "normal to the bc plane": "over 50"}, "electron_density_of_states_mass_mₑ": 25, "effective_density_of_conduction_states_at_300_K_per_cm3": 3.1e+21, "conduction_bottom_at": "zone-boundary point k = (1, 0, 0)", "distance_to_the_next_conduction_band_of_its_spin_eV": 0.0, "distance_to_the_conduction_bottom_of_the_other_spin_eV": 2.11, "hole_mass_mₑ": "over 50", "hole_masses_by_direction_mₑ": {"along c": "over 50", "along b": "over 50", "normal to the bc plane": "over 50"}, "hole_density_of_states_mass_mₑ": 22, "effective_density_of_valence_states_at_300_K_per_cm3": 2.6e+21, "valence_top_at": "zone-boundary point k = (0.5, 0.5, 0)", "distance_to_the_next_valence_band_of_its_spin_eV": 0.17, "distance_to_the_valence_top_of_the_other_spin_eV": 0.2}, "ground_state": {"method": "r²SCAN", "program": "dft", "energy_above_hull_meV_per_atom": 47, "magnetic_order": "ferromagnetic", "kind_of_order_is_decided_in_this_method": false}, "notes_on_the_results": {"notes": ["Electrons, whose edge lies at the zone-boundary point k = (1, 0, 0): 48.3 mₑ along c, 260 along b and 520 normal to the bc plane, with a harmonic mean of 110. Their density-of-states mass, that of one band with both spins which would hold as many carriers as all their valleys do, is 24.7 mₑ. At the edge's own wavevector, the next band of its spin lies 0.04 eV higher. Among the states within 0.1 eV of the edge, that vertical distance falls to zero. The other spin's edge lies about 2.11 eV higher.", "The valence band comes within 0.02 eV of its top at the zone-boundary point k = (1, 0, 0) too.", "Holes, whose edge lies at the zone-boundary point k = (0.5, 0.5, 0): 120 mₑ along c, 160 along b and 61000 normal to the bc plane, with a harmonic mean of 210. Their band comes within 0.02 eV of that edge at the zone-boundary point k = (1, 0, 0), where the gap counts as direct. Their density-of-states mass, that of one band with both spins which would hold as many carriers as all their valleys do, is 22.2 mₑ. At the edge's own wavevector, the next band of its spin lies 0.17 eV lower. Among the states within 0.1 eV of the edge, that vertical distance is no smaller. The other spin's edge lies about 0.20 eV lower.", "The gap of these bands, 1.96 eV, is well under HSE06's, 3.42, so their edges may be other states than the real ones, or have other shapes.", "The remaining notes are on the crystal's structure and ground state.", "The magnetic order is undecided, since the lowest states are too close to rank with confidence.", "Without a U, the gap in r²SCAN of a compound with moments on an open d shell can be several times too narrow.", "The ground state leaves out spin–orbit coupling, which is strong on Ru, and can change or remove the moments, and with them the order and any gap."], "on_the_method": {"known_error": "We have no test on magnets or on bands as narrow as its electrons' and holes', whose masses depend strongly on the functional, and whose real carriers often hop as small polarons."}}, "run_times": {"this_property": ["r²SCAN single point with band energies, 5 runs (11 atoms, 168 k-points, spin-polarised): from 9 s (bands at 67 k-points) to 41 s (bands at 320 k-points) on 16 vCPUs, summing to 1.9 min.", "BoltzTraP2, band interpolation and Boltzmann transport (11 atoms, 11 bands, 153 irreducible k-points): 5 s on 4 vCPUs (AMD EPYC).", "Together these used 30 vCPU-minutes."]}}